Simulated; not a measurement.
{"formula": "Ba3Bi2WO9", "space_group": "P-3c1", "property": "band gap under pressure", "method": {"name": "r²SCAN, from cells of slightly less and more volume with the shape and atoms relaxed, at 0 K", "program": "dft", "known_error": "In our tests of r²SCAN on nine mostly stiff crystals without moments, the gap's dE/d ln V was on average 1.0 eV from the measured one and its dE/dP 7 meV per GPa, though a soft crystal's error per GPa can be many times that."}, "notes": ["The slopes leave out spin–orbit coupling, which can change them.", "The remaining notes are on the crystal's structure and ground state.", "With spin–orbit coupling a gap in r²SCAN is usually too narrow, so it needn't be nearer the real one than the gap without."], "caution": "Some of these results are doubtful; see the notes after them.", "values": {"gap_slope_with_pressure_meV_per_GPa": -38.8, "gap_slope_with_log_volume_eV": 4.05, "least_direct_gap_slope_with_log_volume_eV": 4.05, "hydrostatic_bulk_modulus_GPa": 104}, "structure": {"cell": {"a": 6.215, "c": 14.686}, "sites": [["Ba", "2a", 0, 0, 0.25], ["Ba", "4d", "1/3", "2/3", 0.0828], ["Bi", "4d", "1/3", "2/3", 0.3339], ["W", "2b", 0, 0, 0], ["O", "6f", 0.4427, 0, 0.25], ["O", "12g", 0.0646, 0.28, 0.9244]], "relaxed_in": "r²SCAN", "starting_structure": "a calculated one from the Open Quantum Materials Database"}, "ground_state": {"method": "r²SCAN", "program": "dft", "energy_above_hull_meV_per_atom": 33, "band_gap_eV": 2.17, "band_gap_with_spin_orbit_eV": 1.41, "magnetic_order": "none"}, "notes_on_the_results": {"notes": ["With 2% less and more volume (steps of 0.02 in ln V), and the shape and atoms relaxed, the pressure changes by +2.20 and −1.98 GPa, which is a bulk modulus of 104 GPa. Each 1% of volume changes a by 0.23% and c by 0.54%.", "The r²SCAN gap changes by −78 meV when squeezed and by +84 meV when stretched, so dE/d ln V is 4.05 eV and dE/dP is −38.8 meV per GPa.", "The gap stays direct, so the least direct gap has nearly the same slope.", "Its elastic constants didn't settle whether the structure is mechanically stable, and these results are for it with its symmetry kept.", "The remaining notes are on the crystal's structure and ground state.", "Without spin–orbit coupling, a wide gap in r²SCAN of an oxide of Bi is typically within about 10% of the measured edge of absorption."]}, "run_times": {"this_property": ["r²SCAN relaxation in a fixed cell, 5 runs (30 atoms, 72 k-points): from 17 s (3 steps) to 35 s (5 steps) on 16 vCPUs, summing to 2.0 min.", "r²SCAN single point with band energies, 3 runs (30 atoms, 36 k-points, bands at 20 k-points): 10 to 15 s each on 16 vCPUs (AMD EPYC), summing to 35 s.", "Together these used 42 vCPU-minutes."]}}